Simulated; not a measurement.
{"formula": "La10S19", "space_group": "P4_2/n", "property": "orbital make-up of the electronic states", "method": {"name": "r²SCAN, with Löwdin's projections of the states", "program": "our DFT code", "known_error": "In our tests on 61 crystals, our DFT code and VASP agreed within 0.05 eV on a centre and 1 point on a share nine times in ten, but another choice of orbitals often changes a share by 10 to 60% of itself, and typically moves a centre by 0.1 eV, or by 0.3 for an early metal's d and 0.7 for a metal's p."}, "notes": ["Our DFT code projects the states on free atoms' orbitals, made orthogonal by Löwdin's method, and our own script averages over energy, so counts and shares are approximate.", "A shell's centre is the mean energy of the middle 80% of its filled states, over all its element's atoms, and its marks are the means around their 10% and 90% points. Its count includes its share of the bonds, so a formally empty shell has one too.", "Energies are from the valence-band top, and states are counted down to −12 eV, or −17 for La 5d and S 3p. A shell may have gaps between its marks, so its centre is a mean and needn't be a level. Weight in a distant band can pull a mark far out, and the centre too.", "The shares of the highest filled and the lowest empty state are means over any states that are degenerate with them. Those within 0.3 eV can differ, since a flatter band nearby can outweigh that state.", "The rest of the states lies in shells that aren't named, such as most elements' outer s, or in no orbital, as between the atoms. Most metals' empty p shells aren't projected on, so their neighbours' counts and shares take in part of that weight.", "The d shell of La is wide enough to take in part of the neighbours' states, so its weight in the filled states can be too high.", "The f shell of La is empty in the free atom, so its count is mixed in from other states, and its weight in the filled states depends much on the projection.", "r²SCAN puts the empty f levels of La too low, so their share of the lowest empty states can be too high."], "values": {"filled_shells": {"La 5d": {"electrons_per_atom": 1.8, "centre_eV": null, "lower_mark_eV": null, "upper_mark_eV": -1.4}, "La 4f": {"electrons_per_atom": 0.2, "centre_eV": -1.78, "lower_mark_eV": -5.2, "upper_mark_eV": -0.8}, "S 3p": {"electrons_per_atom": 4.6, "centre_eV": -2.47, "lower_mark_eV": -5.1, "upper_mark_eV": -1.0}}, "shares_within_0.3_eV_of_the_valence_band_top_percent": {"S 3p": 87, "La 5d": 6, "La 4f": 4, "the rest": 3}, "shares_within_0.3_eV_of_the_conduction_band_bottom_percent": {"La 5d": 80, "La 4f": 7, "S 3p": 6, "the rest": 6}, "shares_of_the_highest_filled_state_percent": {"S 3p": 88, "La 5d": 5, "La 4f": 4, "the rest": 3}, "shares_of_the_lowest_empty_state_percent": {"La 5d": 84, "La 4f": 5, "S 3p": 4, "the rest": 7}}, "structure": {"origin_choice": 2, "cell": {"a": 9.164, "c": 16.39}, "sites": [["La", "4e", 0.75, 0.25, 0.113], ["La", "8g", 0.041, 0.1519, 0.3769], ["La", "8g", 0.0562, 0.1465, 0.8986], ["S", "2a", 0.25, 0.25, 0.25], ["S", "4e", 0.75, 0.25, 0.4329], ["S", "8g", 0.0299, 0.6998, 0.2511], ["S", "8g", 0.0485, 0.1509, 0.0754], ["S", "8g", 0.0537, 0.148, 0.5619], ["S", "8g", 0.0822, 0.6098, 0.75]], "relaxed_in": "r²SCAN", "starting_structure": "a calculated one from the Materials Project"}, "ground_state": {"method": "r²SCAN", "program": "our DFT code", "energy_above_hull_meV_per_atom": 0, "magnetic_order": "none"}, "notes_on_the_results": {"notes": ["Part of La 5d lies far down, among the s bands, which pull its lower mark down to −12.0 eV, and can pull its centre too, which comes out at −3.76 eV, so neither is given as a value.", "The remaining notes are on the crystal's structure and ground state.", "At its size, the gap in r²SCAN is typically 20 to 40% too narrow, by our tests, and can be under half the real one."]}, "run_times": {"this_property": ["Our DFT code, r²SCAN single point with density of states (58 atoms, 48 k-points, 144-point k-mesh for the density of states): 4.5 min on 16 vCPUs (AMD EPYC)."]}}